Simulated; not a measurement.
{"formula": "InN", "space_group": "P6_3mc", "property": "the elastic constants, and the bulk, shear and Young's moduli", "method": {"name": "small strains, starting from the crystal as relaxed in SCAN", "program": "VASP 6.6.1", "run_in": "SCAN", "as_run": ["VASP strained the relaxed crystal, in SCAN."], "in_general": "The cell is strained slightly along each independent direction, its atoms are relaxed, and the elastic constants are read from the stresses, in the ground state's own method and magnetic order. The moduli are Hill's means for a dense polycrystal at 0 K. They say how a perfect crystal gives at first, and nothing of when it yields or breaks. Our DFT code, VASP or ABINIT gives the forces and stresses, and our own scripts fit the constants to them. Outside our DFT code they also relax the atoms, and they correct VASP's stress for its cutoff."}, "notes": ["VASP strained the relaxed crystal, in SCAN."], "values": {"bulk_modulus_in_GPa": 140, "shear_modulus_in_GPa": 57, "Young's_modulus_in_GPa": 151}, "structure": {"cell": {"a": 3.541, "c": 5.718}, "sites": [["In", "2b", "1/3", "2/3", 0], ["N", "2b", "1/3", "2/3", 0.3791]], "relaxed_in": "SCAN", "starting_structure": "a measured one from the Crystallography Open Database"}, "notes_on_the_results": {"notes": ["Elastic constants in GPa (atoms relaxed under strains of about 2%, x along a and y in the plane of a and b): C₁₁ = 225, C₁₂ = 110, C₁₃ = 91.1, C₃₃ = 230, C₄₄ = 51.0.", "A polycrystal, by Hill's mean: bulk modulus 140 GPa, shear modulus 57.3 GPa, Young's modulus 151 GPa, Poisson's ratio 0.32."]}, "run_times": {"this_calculation": ["The learned potential PET-OMat, finite-difference Hessian to precondition DFT's relaxation, 4 runs (4 atoms): 10 s each on 4 vCPUs (AMD EPYC), summing to 40 s.", "VASP, SCAN relaxation in a fixed cell for the elastic constants, 2 runs (4 atoms, 5,733 k-points, 3 steps): 6.8 to 7.0 min each on 16 vCPUs.", "VASP, SCAN relaxation in a fixed cell for the elastic constants, 2 runs (4 atoms, 5,733 k-points): 14 min (3 steps) and 21 min (4 steps) on 32 vCPUs (AMD EPYC).", "Together these used 22 vCPU-hours."]}}